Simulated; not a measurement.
{"formula": "CeCoGa5", "space_group": "P4/mmm", "property": "plasma frequency and Fermi velocity", "method": {"name": "r²SCAN", "program": "The DFT code and BoltzTraP2 26.3.1", "known_error": "In our tests on 28 metals, its plasma frequencies missed the measured ones by 13% in the median and were mostly too high, most of all in the magnets Fe and FeSn, at 1.7 and 2.6 times the measured."}, "notes": ["BoltzTraP2 interpolated the bands from 546 irreducible k-points. The sums over the Fermi surface are at 300 K, without spin–orbit coupling. The plasma frequency is Drude's, unscreened. All electrons are taken to have one mean free path λ, which isn't calculated. Correlations that make electrons heavier are left out.", "These are the figures of the magnetic order that is given, and can change much with that order.", "Where Ce's 4f states lie at the Fermi level, their correlation can make the real velocity and plasma frequency far lower.", "The remaining notes are on the crystal's structure and ground state.", "r²SCAN leaves the 4f electron of trivalent Ce at the Fermi level, which can make an insulator a metal. A partly filled 4f shell has several states in r²SCAN, and a calculation can end in one that is up to 0.1 eV per atom above the lowest. r²SCAN puts the magnetic metals Cr, Fe and Co too low in energy beside many of their compounds, so one that has been made can seem unstable, most of all where that element is among its competing phases.", "r²SCAN can give a metal moments that are too large, or that the real one lacks, and can choose the wrong order."], "values": {"plasma_frequency_eV": 3.13, "rms_fermi_velocity_1e5_m_per_s": 3.64, "resistivity_times_mean_free_path_1e-16_ohm_m2": 20.2, "lowest_plasma_frequency_eV": 2.35, "highest_plasma_frequency_eV": 3.46, "resistivity_times_mean_free_path_along_best_axis_1e-16_ohm_m2": 16.9, "resistivity_times_mean_free_path_along_worst_axis_1e-16_ohm_m2": 33.6}, "structure": {"cell": {"a": 4.254, "c": 6.833}, "sites": [["Ce", "1a", 0, 0, 0], ["Co", "1b", 0, 0, 0.5], ["Ga", "1c", 0.5, 0.5, 0], ["Ga", "4i", 0, 0.5, 0.3146]], "relaxed_in": "r²SCAN", "starting_structure": "a calculated one from the Alexandria database"}, "ground_state": {"method": "r²SCAN", "program": "dft", "energy_above_hull_meV_per_atom": 7, "magnetic_order": "antiferromagnetic"}, "notes_on_the_results": {"notes": ["The plasma frequency is 3.46 eV in the ab plane and 2.35 along c, with a root mean square of 3.13. On their own k-mesh, these sums have 0.50 states per eV and atom at the Fermi level.", "The resistivity times λ is 16.9 × 10⁻¹⁶ Ω m² in the ab plane and 33.6 along c, with a harmonic mean of 20.2."]}, "run_times": {"this_property": ["r²SCAN single point with band energies, 7 runs (14 atoms, 320 k-points, spin-polarised): from 15 s (bands at 42 k-points) to 82 s (bands at 320 k-points) on 16 vCPUs, summing to 4.8 min.", "BoltzTraP2, band interpolation and Boltzmann transport, 4 runs (14 atoms, 16 bands): from 4 s (42 irreducible k-points) to 6 s (546 irreducible k-points) on 4 vCPUs (AMD EPYC), summing to 20 s.", "Together these used 79 vCPU-minutes."]}}